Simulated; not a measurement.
{"material": "amorphous SiO₂/largely crystalline HfO₂ with an oxide layer of 75% Al and 25% La", "family": "dipole layers between amorphous silica and largely crystalline hafnia", "design": {"dopant": "Al", "codopant": "La", "share": 25}, "added_cations_1e14_per_cm2": {"Al": 5.44, "La": 1.81}, "method": "Learned potentials made this structure. NEP89 quenched the two films, and PET-MAD relaxed them, and then, with every mass set to 25 u, melted the middle of the stack at 5000 K, held it at 3200 K for 4.5 ps, cooled it to 1400 K in 9 ps and then to 100 K, and relaxed it. r²SCAN at 500 eV (PAW, Γ point, dipole correction) then relaxed it for up to 12 steps, towards 0.12 eV/Å. Atoms tagged 0 stayed where the potentials put them, and those tagged 2 moved as one body. The undoped stacks' and crystalline oxides' values were calculated beforehand in the DFT code, with the same PAW files. A threshold shift is the vacuum step of a blank, which is the same stack with a layer of HfO₂, less this stack's.", "check_against_measurements": "This method missed its check: for six elements, differences between mean shifts were 0.32 V off, where 0.25 was allowed and predicting no change gives 0.44. That supports a large change's direction, and not its size. The other quantities are unchecked. Measured with Al alone, in other stacks: +40 mV for each 10¹⁴/cm² (Suarez-Segovia et al., IEEE Electron Device Letters), and +0.12 V for 0.56 nm of its oxide (Zheng et al., IEEE Transactions on Electron Devices, 2022).", "limits": "There is no silicon channel, gate metal or fixed charge, and the layer was put at the interface by hand. The potentials have no explicit long-range electrostatics. PET-MAD's energies favour large dipoles more than r²SCAN's do, so it probably exaggerates differences between layers. The slab's free faces can set its gap. The melt's height is fixed by an assumed volume for each oxide, which the added thickness mostly repeats.", "note": "This is one small glass. Its step scatters from glass to glass by 0.6 to 1.2 V, depending on the layer, so only the mean of many is a prediction. A state's shares are as the DFT code divides it among the atoms, and another division would give other shares.", "zero_of_the_shifts": "The blank only adds HfO₂ to HfO₂, which should shift nothing, yet its vacuum step lies 0.26 ± 0.05 V from that of the stack with no layer, for an unknown cause. So the zero of these shifts is unsure by about that much, and those from the blank were mostly more negative than the measured ones. This layer's mean shift is negative from the blank and positive from the stack with no layer, so the calculation doesn't show which way it moves a threshold.", "threshold_shift_of_all_cells_V": {"mean": -0.22, "standard_error": 0.081, "cells": 126, "mean_from_the_stack_with_no_layer": 0.052}, "r2SCAN": {"vacuum_step_hafnia_less_silica_eV": -1.183, "slab_gap_eV": 4.255, "highest_filled_state_shares": {"O": 0.95, "Si": 0.01, "Hf": 0.02, "La": 0.0, "Al": 0.01}, "lowest_empty_state_shares": {"O": 0.39, "Si": 0.01, "Hf": 0.56, "La": 0.04, "Al": 0.0}, "threshold_shift_V": -0.41, "largest_force_left_eV_per_angstrom": 0.106, "dopants": {"Al": {"effective_coordination_number": 4.34, "oxygen_bond_angstrom": 1.823, "share_of_its_oxygens_on_Si": 0.35, "share_of_its_oxygens_on_Hf": 0.55}, "La": {"effective_coordination_number": 4.98, "oxygen_bond_angstrom": 2.449, "share_of_its_oxygens_on_Si": 0.33, "share_of_its_oxygens_on_Hf": 0.67}}, "Si_O_Si_bridges": 43, "oxygens_on_one_Si": 9, "O_O_bonds": 0}, "structure_from_the_learned_potentials": {"cell_angstrom": [10.5, 10.5, 29.0], "elements": "O O O Si O Si O Si O O O Si Si O Si O Si O O Si O O O Si Si O O O Si Si O Si O Si O Si O Si O Si O O Si O Si O O O O Si O O O O O O O O O O Si O Si O Si O O O O O Si O O O O O Hf O Hf Hf Hf Hf O O O O Hf O O Hf O O Hf O O Hf O O Hf O O O Hf O O O O Hf O Hf Hf O O O Hf O Hf O Hf O Hf O O Hf O O O O O O O O O O Hf Hf O Hf O Hf O O Hf O La O O O O O O O Al Al O O Al O Al Al La O Al O", "tags": "00010110010111000001011011011100011010101001101101001010110000110101000111112111221121212222221222112111212122122211121211122221211211212212211211111111111111111111", "positions_angstrom": [[5.747, 2.725, 7.803], [1.735, 3.892, 5.834], [0.318, 4.396, 7.981], [6.286, 3.063, 9.254], [6.294, 5.914, 7.663], [5.08, 3.96, 11.7], [9.584, 5.414, 10.281], [0.259, 4.372, 6.353], [9.318, 0.576, 5.572], [1.138, 4.84, 12.878], [5.131, 6.697, 5.567], [10.288, 9.93, 13.718], [0.287, 4.927, 9.494], [9.942, 3.0, 12.052], [8.843, 1.992, 6.233], [10.344, 5.91, 5.95], [7.461, 5.685, 8.765], [9.013, 8.357, 6.212], [1.593, 8.544, 7.936], [6.39, 6.619, 11.527], [6.5, 4.325, 5.612], [3.733, 8.881, 13.043], [9.857, 0.325, 15.006], [5.953, 2.95, 6.214], [3.559, 7.944, 11.696], [6.04, 5.169, 12.152], [3.918, 0.04, 8.799], [1.737, 4.877, 10.218], [0.092, 3.663, 13.418], [3.269, 8.886, 8.763], [9.634, 3.344, 5.743], [9.035, 6.769, 6.414], [1.346, 0.962, 8.605], [2.246, 5.159, 11.767], [1.878, 0.159, 15.866], [6.416, 5.857, 6.033], [9.137, 8.837, 13.413], [2.049, 9.017, 6.454], [6.68, 1.725, 10.066], [10.226, 0.905, 8.636], [7.074, 6.531, 10.085], [4.352, 7.884, 7.906], [3.193, 3.701, 6.562], [2.56, 6.724, 12.036], [7.727, 8.255, 13.907], [0.735, 9.336, 5.596], [3.0, 8.612, 10.323], [5.703, 2.626, 12.372], [9.304, 1.963, 7.802], [6.503, 1.385, 11.644], [8.743, 6.346, 7.987], [9.842, 10.011, 7.909], [5.674, 0.074, 11.97], [4.4, 3.028, 5.649], [2.498, 5.719, 15.873], [3.531, 5.275, 7.043], [5.106, 3.804, 10.087], [3.543, 4.253, 12.075], [7.236, 1.981, 5.897], [2.794, 10.474, 6.561], [9.833, 9.723, 6.309], [7.792, 6.409, 5.459], [9.547, 1.47, 11.702], [8.011, 1.277, 12.263], [3.943, 6.858, 6.669], [9.712, 1.155, 10.134], [7.516, 4.09, 9.082], [9.71, 4.601, 14.392], [2.828, 7.73, 5.856], [3.059, 2.506, 7.684], [2.815, 0.906, 7.914], [5.007, 7.413, 11.3], [2.326, 0.081, 19.258], [7.539, 10.465, 17.637], [0.28, 5.305, 17.296], [9.152, 0.104, 19.758], [0.507, 5.471, 23.111], [7.551, 2.757, 17.892], [9.48, 3.792, 17.973], [0.607, 1.384, 19.45], [2.258, 8.135, 22.006], [7.506, 5.472, 23.111], [2.284, 2.429, 20.062], [3.885, 3.023, 18.228], [7.508, 6.724, 21.527], [4.162, 0.178, 17.439], [9.256, 8.135, 22.009], [5.794, 5.322, 19.582], [7.505, 4.0, 21.723], [5.754, 2.884, 22.013], [0.506, 9.25, 21.723], [9.255, 4.324, 23.538], [7.508, 0.219, 23.117], [7.504, 1.473, 21.535], [0.476, 8.05, 17.769], [0.507, 0.218, 23.117], [5.761, 9.572, 23.538], [2.257, 4.322, 23.54], [2.344, 4.23, 17.34], [4.263, 5.442, 17.547], [7.509, 9.253, 21.72], [3.81, 8.04, 18.053], [7.492, 6.436, 19.413], [0.26, 0.1, 17.815], [5.752, 1.516, 23.489], [7.204, 7.396, 12.655], [2.255, 6.764, 23.478], [0.546, 6.587, 19.276], [5.756, 6.767, 23.481], [4.005, 5.471, 23.109], [5.727, 3.862, 18.028], [4.003, 3.998, 21.721], [9.254, 9.57, 23.541], [9.258, 1.514, 23.489], [2.092, 9.491, 17.534], [9.229, 5.385, 19.388], [5.648, 9.167, 18.128], [2.254, 1.512, 23.492], [9.252, 9.295, 18.308], [5.754, 4.326, 23.535], [3.94, 1.38, 19.411], [5.821, 2.623, 19.806], [2.469, 2.54, 16.169], [2.254, 2.881, 22.016], [0.506, 6.723, 21.526], [4.007, 6.724, 21.525], [2.259, 9.569, 23.536], [9.27, 7.902, 19.828], [9.259, 6.765, 23.483], [9.684, 2.466, 16.384], [2.18, 7.74, 19.944], [0.506, 1.471, 21.534], [2.218, 5.361, 19.153], [0.796, 2.991, 18.228], [9.254, 2.883, 22.015], [3.912, 6.515, 19.44], [4.004, 1.472, 21.534], [5.759, 8.135, 22.007], [5.73, 0.094, 19.517], [4.009, 0.219, 23.116], [4.011, 9.251, 21.722], [9.272, 2.624, 19.783], [7.492, 1.317, 19.41], [0.506, 3.998, 21.724], [0.408, 6.411, 15.114], [7.275, 5.354, 17.39], [5.495, 2.416, 16.238], [6.655, 9.422, 14.304], [7.539, 7.92, 17.87], [8.14, 7.285, 15.168], [5.757, 7.902, 19.771], [2.821, 8.318, 15.825], [0.701, 1.609, 15.66], [3.803, 6.927, 16.437], [1.123, 9.045, 13.889], [4.111, 0.294, 14.624], [7.068, 6.847, 16.462], [10.469, 0.37, 12.418], [2.665, 9.571, 14.589], [5.167, 9.935, 13.482], [7.716, 1.505, 15.759], [5.486, 7.495, 16.207], [3.95, 1.462, 16.064], [0.842, 2.467, 14.139]]}, "structure_after_r2SCAN": {"cell_angstrom": [10.5, 10.5, 29.0], "elements": "O O O Si O Si O Si O O O Si Si O Si O Si O O Si O O O Si Si O O O Si Si O Si O Si O Si O Si O Si O O Si O Si O O O O Si O O O O O O O O O O Si O Si O Si O O O O O Si O O O O O Hf O Hf Hf Hf Hf O O O O Hf O O Hf O O Hf O O Hf O O Hf O O O Hf O O O O Hf O Hf Hf O O O Hf O Hf O Hf O Hf O O Hf O O O O O O O O O O Hf Hf O Hf O Hf O O Hf O La O O O O O O O Al Al O O Al O Al Al La O Al O", "tags": "00010110010111000001011011011100011010101001101101001010110000110101000111112111221121212222221222112111212122122211121211122221211211212212211211111111111111111111", "positions_angstrom": [[5.747, 2.725, 7.803], [1.735, 3.892, 5.834], [0.318, 4.396, 7.981], [6.319, 3.018, 9.256], [6.294, 5.914, 7.663], [5.12, 3.799, 11.723], [9.678, 5.364, 10.338], [0.259, 4.372, 6.353], [9.318, 0.576, 5.572], [1.178, 4.554, 12.889], [5.131, 6.697, 5.567], [10.34, 9.552, 13.478], [0.326, 4.795, 9.529], [9.899, 2.802, 12.076], [8.843, 1.992, 6.233], [10.344, 5.91, 5.95], [7.461, 5.685, 8.765], [9.013, 8.357, 6.212], [1.593, 8.544, 7.936], [6.327, 6.432, 11.482], [6.5, 4.325, 5.612], [3.858, 8.512, 12.935], [9.929, -0.125, 14.811], [5.953, 2.95, 6.214], [3.524, 7.663, 11.575], [6.146, 4.97, 12.151], [3.918, 0.04, 8.799], [1.765, 4.546, 10.229], [0.136, 3.372, 13.427], [3.271, 8.879, 8.756], [9.634, 3.344, 5.743], [9.035, 6.769, 6.414], [1.346, 0.962, 8.605], [2.253, 4.917, 11.763], [1.882, -0.363, 15.738], [6.416, 5.857, 6.033], [9.157, 8.476, 13.188], [2.049, 9.017, 6.454], [6.714, 1.656, 10.044], [10.226, 0.905, 8.636], [7.148, 6.488, 10.117], [4.352, 7.884, 7.906], [3.193, 3.701, 6.562], [2.442, 6.516, 11.904], [7.755, 8.025, 13.827], [0.735, 9.336, 5.596], [3.016, 8.528, 10.3], [5.694, 2.427, 12.357], [9.304, 1.963, 7.802], [6.502, 1.213, 11.6], [8.743, 6.346, 7.987], [9.842, 10.011, 7.909], [5.705, -0.131, 11.893], [4.4, 3.028, 5.649], [2.532, 5.201, 15.737], [3.531, 5.275, 7.043], [5.119, 3.7, 10.106], [3.606, 4.127, 12.14], [7.236, 1.981, 5.897], [2.794, 10.474, 6.561], [9.833, 9.723, 6.309], [7.792, 6.409, 5.459], [9.525, 1.284, 11.686], [7.996, 1.072, 12.257], [3.943, 6.858, 6.669], [9.66, 1.118, 10.102], [7.516, 4.09, 9.082], [9.792, 4.28, 14.451], [2.828, 7.73, 5.856], [3.059, 2.506, 7.684], [2.815, 0.906, 7.914], [4.868, 6.965, 11.078], [2.38, -0.52, 19.048], [7.565, 9.909, 17.474], [0.374, 4.738, 17.225], [9.151, -0.524, 19.602], [0.539, 4.817, 22.917], [7.609, 2.227, 17.742], [9.543, 3.192, 17.828], [0.654, 0.766, 19.269], [2.29, 7.481, 21.812], [7.538, 4.818, 22.917], [2.329, 1.807, 19.864], [3.931, 2.453, 18.032], [7.539, 6.07, 21.333], [4.25, -0.328, 17.267], [9.288, 7.481, 21.815], [5.838, 4.709, 19.405], [7.536, 3.346, 21.529], [5.785, 2.23, 21.819], [0.537, 8.596, 21.529], [9.286, 3.67, 23.344], [7.539, -0.435, 22.923], [7.536, 0.819, 21.341], [0.492, 7.44, 17.514], [0.538, -0.436, 22.923], [5.793, 8.918, 23.344], [2.288, 3.668, 23.347], [2.383, 3.685, 17.186], [4.306, 4.903, 17.366], [7.541, 8.599, 21.526], [3.842, 7.484, 17.827], [7.501, 5.836, 19.207], [0.27, -0.524, 17.674], [5.783, 0.862, 23.296], [6.905, 7.368, 12.632], [2.286, 6.11, 23.285], [0.578, 5.964, 19.083], [5.788, 6.113, 23.287], [4.037, 4.817, 22.915], [5.774, 3.299, 17.827], [4.035, 3.344, 21.527], [9.286, 8.916, 23.347], [9.29, 0.86, 23.296], [2.091, 8.908, 17.353], [9.224, 4.773, 19.202], [5.681, 8.62, 17.962], [2.285, 0.858, 23.298], [9.252, 8.701, 18.148], [5.785, 3.672, 23.341], [3.99, 0.799, 19.218], [5.848, 2.004, 19.606], [2.52, 2.019, 15.991], [2.286, 2.227, 21.822], [0.538, 6.069, 21.332], [4.038, 6.07, 21.332], [2.29, 8.915, 23.342], [9.318, 7.276, 19.622], [9.29, 6.111, 23.289], [9.739, 1.946, 16.201], [2.203, 7.14, 19.721], [0.538, 0.817, 21.34], [2.28, 4.746, 19.021], [0.851, 2.377, 18.053], [9.286, 2.229, 21.821], [3.954, 5.936, 19.238], [4.035, 0.818, 21.34], [5.791, 7.481, 21.813], [5.77, -0.519, 19.375], [4.04, -0.435, 22.922], [4.043, 8.597, 21.529], [9.326, 1.991, 19.598], [7.526, 0.727, 19.221], [0.538, 3.344, 21.53], [0.503, 6.084, 15.111], [7.264, 4.839, 17.155], [5.566, 1.951, 16.055], [6.784, 9.279, 14.286], [7.525, 7.367, 17.689], [8.165, 6.988, 15.019], [5.766, 7.287, 19.573], [2.806, 7.782, 15.589], [0.768, 1.138, 15.479], [3.845, 6.402, 16.231], [1.213, 8.724, 13.583], [4.134, -0.121, 14.51], [7.08, 6.342, 16.24], [10.438, 0.09, 12.244], [2.716, 9.137, 14.432], [5.25, 9.615, 13.376], [7.762, 0.992, 15.556], [5.502, 6.951, 15.914], [4.027, 1.0, 15.955], [0.886, 2.108, 14.02]]}, "run_times": ["melt and quench of 2 cells with the learned potential PET-MAD, 64 runs (164 atoms): 3,128 to 5,920 s each on 4 vCPUs (AMD EPYC).", "r²SCAN relaxation, 128 runs (164 atoms): 128 to 1,549 s each on 16 vCPUs (AMD EPYC, Intel Xeon).", "HSE06 single point, 4 runs (164 atoms): 584 to 747 s each on 16 vCPUs (Intel Xeon)."]}